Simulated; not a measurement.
{"formula": "GaO(OH)", "space_group": "Pmn2_1", "property": "Seebeck coefficient against doping and temperature", "of": {"carriers": "electrons"}, "method": {"name": "Boltzmann equation at a constant relaxation time, on r²SCAN's bands with spin–orbit coupling", "program": "The DFT code and BoltzTraP2 26.3.1", "known_error": "In our only tests with gaps over 1 eV in r²SCAN, on three oxides and TiCoSb, whose gaps reach 2.2 eV, it fell short of all 14 measured coefficients, typically by a third."}, "notes": ["BoltzTraP2 interpolated the bands from 321 k-points that symmetry leaves distinct, and misses further points near the edges by about 1 meV.", "Each mass is that of one parabolic band with as many electrons and the same conductivity or Seebeck coefficient.", "The values without an axis are for grains of all orientations side by side.", "While one sign of carrier conducts, the coefficient depends on how the relaxation time changes with energy, and not on its length. The second set of values has scattering in proportion to the density of states, which in doped crystals missed measurements by more, nearly always falling short, and sometimes had the wrong sign.", "The highest power factor is sought among the dopings of 10¹⁷ to 10²¹ per cm³ that give the coefficient the carriers' own sign, and leave the Fermi level within 0.5 eV of the gap.", "Doping only moves the Fermi level in the static crystal's bands, which is crude at 10²¹ per cm³. Phonon drag and polarons are left out, and whether the crystal can be so doped or so heated isn't calculated.", "The remaining notes are on the crystal's structure and ground state.", "A real form can lie above another if it is made at high pressure or temperature. DFT can also misrank two forms, as r²SCAN puts rutile above anatase, and hcp Co above bcc.", "The gap in r²SCAN is typically 20 to 30% too narrow, by our tests."], "caution": "Some of these results are doubtful; see the notes after them.", "values": {"net_doping_per_cm3": [1e+18, 1e+19, 1e+20, 1e+21], "seebeck_coefficient_microvolt_per_K": {"300 K": [-344, -160, -45, null], "600 K": [-434, -241, -86, null], "900 K": [-488, -293, -121, null]}, "seebeck_coefficient_with_scattering_by_density_of_states_microvolt_per_K": {"300 K": [-295, -122, -26, null], "600 K": [-385, -195, -54, null], "900 K": [-437, -243, -81, null]}, "seebeck_coefficient_by_axis_microvolt_per_K": {"a": {"300 K": [-344, -161, -45, null], "600 K": [-434, -242, -86, null], "900 K": [-488, -293, -122, null]}, "b": {"300 K": [-344, -160, -44, null], "600 K": [-433, -240, -85, null], "900 K": [-487, -292, -120, null]}, "c": {"300 K": [-344, -161, -45, null], "600 K": [-434, -242, -86, null], "900 K": [-488, -293, -122, null]}}, "conductivity_over_relaxation_time_1e18_per_ohm_m_s": {"300 K": [0.089, 0.88, 8.1, null], "600 K": [0.086, 0.85, 8.0, null], "900 K": [0.083, 0.83, 7.9, null]}, "conductivity_over_relaxation_time_by_axis_1e18_per_ohm_m_s": {"a": {"300 K": [0.093, 0.92, 8.6, null], "600 K": [0.09, 0.9, 8.4, null], "900 K": [0.088, 0.87, 8.3, null]}, "b": {"300 K": [0.082, 0.81, 7.4, null], "600 K": [0.079, 0.78, 7.3, null], "900 K": [0.076, 0.75, 7.1, null]}, "c": {"300 K": [0.092, 0.91, 8.4, null], "600 K": [0.089, 0.88, 8.3, null], "900 K": [0.086, 0.86, 8.2, null]}}, "fermi_level_above_the_conduction_band_bottom_eV": {"300 K": [-0.04, 0.04, 0.24, null], "600 K": [-0.13, 0.0, 0.23, null], "900 K": [-0.25, -0.06, 0.21, null]}, "conductivity_mass_in_electron_masses": {"300 K": [0.32, 0.32, 0.35, null], "600 K": [0.33, 0.33, 0.35, null], "900 K": [0.34, 0.34, 0.36, null]}, "seebeck_mass_in_electron_masses": {"300 K": [0.31, 0.31, 0.32, null], "600 K": [0.32, 0.32, 0.32, null], "900 K": [0.32, 0.32, 0.33, null]}, "highest_power_factor_over_relaxation_time_1e10_W_per_m_K2_s": {"300 K": 2.3, "600 K": 6.4, "900 K": 12}, "doping_at_that_power_factor_per_cm3": {"300 K": 2e+19, "600 K": 4e+19, "900 K": 8e+19}, "seebeck_coefficient_at_that_power_factor_microvolt_per_K": {"300 K": -129, "600 K": -131, "900 K": -135}, "gap_of_these_bands_eV": 4.08}, "structure": {"cell": {"a": 2.958, "b": 4.346, "c": 4.905}, "sites": [["Ga", "2a", 0, 0.2216, 0], ["O", "2a", 0, 0.0068, 0.3473], ["O", "2a", 0, 0.4983, 0.642], ["H", "2a", 0, 0.3117, 0.5184]], "relaxed_in": "r²SCAN", "starting_structure": "a calculated one from the Materials Project"}, "ground_state": {"method": "r²SCAN", "program": "dft", "energy_above_hull_meV_per_atom": 14, "magnetic_order": "none"}, "notes_on_the_results": {"notes": ["The bands have a gap of 4.08 eV, against a gap of 4.09 eV without spin–orbit coupling.", "Within 0.3 eV of their bottom, the conduction bands have minima at Γ (one valley).", "A null Seebeck coefficient at one doping is where the Fermi level would lie over 0.5 eV beyond the gap, which wasn't calculated.", "The remaining notes are on the crystal's structure and ground state.", "The crystal lies 14 meV per atom above another structure of this formula, a measured one (COD 2106422) in space group Pnma."]}, "run_times": {"this_property": ["r²SCAN+SOC single point with band energies, 2 runs (8 atoms, 144 k-points): 13 s (bands at 196 k-points) and 16 s (bands at 117 k-points) on 16 vCPUs (Intel Xeon).", "r²SCAN+SOC single point with band energies (8 atoms, 144 k-points, bands at 40 k-points): 25 s on 4 vCPUs (Intel Xeon).", "BoltzTraP2, band interpolation and Boltzmann transport (8 atoms, 14 bands, 321 irreducible k-points): 12 s on 4 vCPUs (AMD EPYC).", "BoltzTraP2, band interpolation and search for valleys (8 atoms, 14 bands, 321 irreducible k-points): 6 s on 4 vCPUs (AMD EPYC).", "Together these used 11 vCPU-minutes."]}}